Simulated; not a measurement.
{"formula": "KYP4O12", "space_group": "C2/c", "property": "band gap under pressure", "method": {"name": "r²SCAN, from cells of slightly less and more volume with the shape and atoms relaxed, at 0 K", "program": "dft", "known_error": "In our tests of r²SCAN on nine mostly stiff crystals without moments, the gap's dE/d ln V was on average 1.0 eV from the measured one and its dE/dP 7 meV per GPa, though a soft crystal's error per GPa can be many times that."}, "notes": ["The remaining notes are on the crystal's structure and ground state.", "The gap in r²SCAN is typically 20 to 30% too narrow, by our tests."], "structure": {"cell": {"a": 7.815, "b": 12.323, "c": 10.442, "beta": 111.01}, "sites": [["K", "4e", 0, 0.1838, 0.25], ["Y", "4e", 0, 0.8807, 0.25], ["P", "8f", 0.0426, 0.3283, 0.9977], ["P", "8f", 0.2192, 0.4767, 0.4397], ["O", "8f", 0.057, 0.242, 0.6008], ["O", "8f", 0.0681, 0.4288, 0.9109], ["O", "8f", 0.098, 0.3708, 0.4322], ["O", "8f", 0.1459, 0.011, 0.4177], ["O", "8f", 0.2129, 0.2998, 0.1144], ["O", "8f", 0.2196, 0.0282, 0.6786]], "relaxed_in": "r²SCAN", "starting_structure": "a measured one from the Crystallography Open Database"}, "values": {"gap_slope_with_pressure_meV_per_GPa": 129, "gap_slope_with_log_volume_eV": -4.73, "least_direct_gap_slope_with_log_volume_eV": -4.54, "hydrostatic_bulk_modulus_GPa": 36.8}, "ground_state": {"method": "r²SCAN", "program": "dft", "energy_above_hull_meV_per_atom": 0, "band_gap_eV": 6.31, "magnetic_order": "none"}, "notes_on_the_results": {"notes": ["With 2% less and more volume (steps of 0.02 in ln V), and the shape and atoms relaxed, the pressure changes by +0.79 and −0.69 GPa, which is a bulk modulus of 36.8 GPa. Each 1% of volume changes a by 0.34%, b by 0.48% and c by 0.22%, and the angles too.", "The r²SCAN gap changes by +91 meV when squeezed and by −98 meV when stretched, so dE/d ln V is −4.73 eV and dE/dP is 128.6 meV per GPa.", "The least direct gap changes by +91 meV when squeezed and by −91 meV when stretched, so its dE/d ln V is −4.54 eV and its dE/dP is 123.5 meV per GPa."]}, "run_times": {"this_property": ["r²SCAN relaxation in a fixed cell, 7 runs (36 atoms, 100 k-points): from 18 s (2 steps) to 2.1 min (7 steps) on 16 vCPUs, summing to 6.8 min.", "r²SCAN single point with band energies, 3 runs (36 atoms): from 18 s to 30 s (both of those: 24 k-points, bands at 50 k-points) on 16 vCPUs, summing to 67 s.", "Together these used 2.1 vCPU-hours."]}}